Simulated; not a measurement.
{"material": "amorphous Hf₉₂Si₈ oxide", "family": "amorphous high-κ oxides", "design": {"base": "Hf", "second": "Si", "second_percent": 8, "third": null, "third_percent": 0, "fourth": null, "fourth_percent": 0, "nitrogen": 0}, "nominal_atomic_percent": {"Hf": 30.67, "O": 66.67, "Si": 2.67}, "method": "One cell of this glass, which learned potentials quenched from the melt and DFT then relaxed. One cell's values scatter about the glass's. Springs kept the hot anions from pairing. So fast a quench leaves more disorder than a real glass has, and the composition may really crystallise or unmix. VASP then calculated the cells in r²SCAN+rVV10 at one k-point, without spin. A cell counts as relaxed if no force is over 0.15 eV/Å. A learned potential proposes how the ions follow a strain or a field, and directions in which it slides are pinned. That can leave one cell's modulus a fifth too high. The moduli are Voigt's averages, an upper bound. Neighbours are counted within 1.32 times the cation's usual distance to its three nearest anions, and their means are over the cations. The mean bond length averages each kind of bond's median. The formation energy is from the elements' crystals and molecules, whose runs had their own cutoff and k-meshes, with no correction. The electrons' responses are plain r²SCAN's. The spectrum is of independent electrons on a finer mesh, with the empty bands raised by HSE06's shift. Tauc's line is fitted where α is 30,000 to 200,000 per cm, and no gap is given where it ends well below the cells' lowest transitions. The index is at 633 nm, from ε∞ in a finite field, with that spectrum's dispersion.", "check_against_measurements": {"summary": "Against measurements on dense films and bulk glasses of oxides and oxynitrides, this method's mean error, and its root-mean-square error in a change, were: density 1% low and 5% (45 cases); Young's modulus 18% low and 21% (29 cases); index 1% high and 3% (34 cases); dielectric constant κ 3% low and 37% (76 cases); Tauc gap 13% low and 23% (31 cases, and 1 with no value). Over amorphous materials of all sorts, they were 1% high and 2% for 50 bond lengths, and 1% high and 13% for 53 coordination numbers. No formation energy or thermal conductivity was compared.", "properties": {"density": {"bar": "met", "least_change_taken_as_resolved": "12%"}, "Young's modulus": {"bar": "missed, with an error in a change of 21% (23% among films), against a bar of 11% and 64% for predicting no change", "least_change_taken_as_resolved": "26%"}, "refractive index": {"bar": "missed, with an error in a change of 4.1% among films, against a bar of 3.5% and 19% for predicting no change", "least_change_taken_as_resolved": "7%"}, "dielectric constant κ": {"bar": "missed, with an error in a change of 37% (45% among films), against a bar of 15% and 90% for predicting no change", "least_change_taken_as_resolved": "57%"}, "Tauc gap": {"bar": "missed, with an error in a change of 23%, against a bar of 9% and 39% for predicting no change", "least_change_taken_as_resolved": "26%"}, "mean bond length": {"bar": "missed, with an error in a change of 2.7% among films, against a bar of 2% and 22% for predicting no change", "least_change_taken_as_resolved": "4%"}, "mean coordination number": {"bar": "missed, with an error in a change of 13% (15% among films), against a bar of 10% and 69% for predicting no change", "least_change_taken_as_resolved": "17%"}}}, "atoms_in_the_cell": {"Hf": 30, "O": 66, "Si": 3}, "density_g_per_cm3": 8.787, "youngs_modulus_gpa": 161.033, "mean_coordination": 6.121, "mean_bond_length_angstrom": 2.067, "formation_energy_ev_per_atom": -3.658, "static_dielectric_constant": 17.871, "refractive_index": 2.043, "tauc_gap_ev": 5.694, "bulk_modulus_gpa": 141.53, "shear_modulus_gpa": 61.446, "electronic_dielectric_constant": 4.06, "hse06_gap_between_levels_at_gamma_ev": 5.597, "failures": [], "structure_from_the_learned_potential": {"cubic_cell_side_angstrom": 10.747, "positions_angstrom": {"Hf": [[3.403, 8.109, 10.734], [1.241, 5.747, 9.485], [7.873, 1.615, 1.5], [0.693, 10.499, 9.56], [10.567, 8.28, 7.158], [8.518, 2.824, 4.75], [0.086, 0.815, 5.758], [6.539, 10.055, 9.544], [10.037, 4.572, 7.016], [0.526, 6.064, 1.771], [3.16, 2.691, 10.35], [3.223, 1.189, 4.802], [10.15, 2.823, 9.92], [2.31, 3.444, 7.073], [8.609, 6.522, 4.191], [3.034, 9.069, 7.443], [4.895, 10.625, 1.611], [2.549, 9.147, 3.605], [0.422, 1.112, 2.342], [1.472, 6.52, 4.855], [3.174, 3.803, 3.015], [5.277, 6.897, 3.425], [8.645, 7.489, 9.613], [6.935, 3.975, 9.125], [7.339, 9.941, 3.755], [6.651, 7.447, 6.982], [9.563, 9.002, 1.525], [7.845, 4.903, 1.462], [4.308, 5.845, 8.363], [5.101, 3.607, 5.311]], "O": [[0.273, 4.654, 0.194], [9.525, 5.49, 2.667], [10.287, 7.075, 5.359], [3.338, 7.437, 4.309], [8.86, 0.027, 2.409], [2.026, 2.19, 2.662], [7.674, 10.702, 7.978], [0.368, 10.192, 0.971], [0.603, 3.629, 8.345], [9.999, 1.045, 9.134], [8.002, 3.174, 0.034], [1.808, 6.822, 0.391], [9.88, 2.52, 6.338], [1.158, 10.652, 4.103], [7.033, 9.273, 5.795], [10.322, 8.786, 9.17], [9.063, 4.753, 5.228], [3.489, 2.091, 8.418], [1.051, 10.047, 7.493], [4.925, 10.59, 8.22], [6.643, 0.674, 0.244], [7.916, 0.756, 5.234], [3.765, 0.018, 3.303], [6.936, 3.343, 5.745], [4.687, 1.643, 6.212], [2.819, 3.294, 5.058], [4.637, 7.662, 7.246], [9.579, 9.936, 6.265], [5.919, 4.507, 1.389], [6.363, 5.596, 7.891], [4.331, 6.501, 1.741], [1.638, 5.157, 3.266], [6.128, 2.297, 8.365], [5.001, 4.238, 9.88], [8.73, 8.448, 3.355], [1.715, 7.835, 6.419], [8.62, 7.552, 7.444], [3.335, 4.282, 0.979], [7.901, 3.192, 2.814], [4.709, 6.545, 10.232], [1.378, 1.82, 10.36], [1.199, 4.99, 6.229], [6.769, 6.689, 5.11], [2.677, 7.152, 8.758], [4.592, 2.452, 3.697], [4.62, 5.043, 4.006], [8.196, 9.131, 0.087], [1.771, 1.571, 6.366], [6.442, 0.683, 2.76], [8.852, 3.902, 8.486], [0.936, 7.726, 3.092], [5.791, 8.89, 3.086], [10.207, 1.745, 3.993], [9.895, 7.227, 0.665], [5.094, 9.296, 0.065], [4.062, 1.373, 0.647], [3.112, 9.128, 1.686], [4.106, 4.467, 6.869], [6.801, 8.149, 8.965], [7.144, 6.361, 2.671], [2.731, 4.554, 8.964], [7.819, 5.755, 10.344], [10.51, 6.292, 8.269], [9.915, 2.073, 1.138], [3.252, 10.001, 5.674], [2.601, 9.585, 9.506]], "Si": [[7.999, 10.417, 6.473], [4.882, 1.425, 7.83], [4.714, 5.26, 0.602]]}}, "structure_relaxed_by_dft": {"cubic_cell_side_angstrom": 10.707, "positions_angstrom": {"Hf": [[3.381, 8.074, 10.705], [1.238, 5.716, 9.439], [7.837, 1.621, 1.494], [0.697, 10.476, 9.533], [10.531, 8.258, 7.133], [8.5, 2.824, 4.733], [0.082, 0.808, 5.753], [6.524, 9.993, 9.531], [9.995, 4.586, 6.979], [0.533, 6.023, 1.768], [3.153, 2.681, 10.307], [3.189, 1.206, 4.752], [10.099, 2.822, 9.879], [2.303, 3.424, 7.049], [8.569, 6.5, 4.16], [3.043, 9.059, 7.417], [4.886, 10.568, 1.616], [2.537, 9.116, 3.613], [0.423, 1.111, 2.336], [1.466, 6.496, 4.845], [3.195, 3.815, 3.004], [5.264, 6.882, 3.415], [8.624, 7.445, 9.573], [6.907, 3.944, 9.058], [7.32, 9.925, 3.74], [6.62, 7.425, 6.954], [9.535, 8.962, 1.53], [7.827, 4.882, 1.444], [4.288, 5.826, 8.316], [5.104, 3.583, 5.304]], "O": [[0.266, 4.623, 0.2], [9.491, 5.454, 2.654], [10.243, 7.03, 5.35], [3.338, 7.399, 4.287], [8.827, 0.027, 2.397], [2.031, 2.178, 2.699], [7.636, 10.657, 7.961], [0.368, 10.156, 0.964], [0.603, 3.65, 8.323], [9.951, 1.045, 9.08], [7.964, 3.154, 0.019], [1.795, 6.788, 0.389], [9.874, 2.539, 6.312], [1.141, 10.611, 4.096], [6.986, 9.243, 5.769], [10.295, 8.754, 9.143], [9.01, 4.746, 5.202], [3.469, 2.06, 8.385], [1.041, 10.039, 7.456], [4.879, 10.503, 8.166], [6.609, 0.664, 0.249], [7.892, 0.769, 5.222], [3.751, 0.016, 3.284], [6.933, 3.317, 5.781], [4.668, 1.63, 6.175], [2.825, 3.317, 5.044], [4.609, 7.639, 7.216], [9.529, 9.889, 6.24], [5.896, 4.475, 1.397], [6.339, 5.571, 7.84], [4.314, 6.478, 1.73], [1.635, 5.132, 3.264], [6.102, 2.242, 8.345], [4.998, 4.205, 9.844], [8.7, 8.421, 3.355], [1.711, 7.835, 6.368], [8.584, 7.534, 7.402], [3.31, 4.274, 0.963], [7.871, 3.192, 2.807], [4.68, 6.511, 10.182], [1.365, 1.805, 10.323], [1.203, 4.988, 6.228], [6.733, 6.66, 5.077], [2.639, 7.123, 8.702], [4.58, 2.446, 3.686], [4.631, 5.025, 3.994], [8.169, 9.101, 0.082], [1.773, 1.571, 6.329], [6.418, 0.706, 2.762], [8.824, 3.887, 8.442], [0.915, 7.699, 3.08], [5.774, 8.87, 3.055], [10.161, 1.741, 3.977], [9.842, 7.181, 0.667], [5.076, 9.24, 0.061], [4.043, 1.364, 0.652], [3.094, 9.092, 1.685], [4.107, 4.426, 6.861], [6.771, 8.092, 8.934], [7.122, 6.353, 2.633], [2.737, 4.523, 8.945], [7.78, 5.713, 10.279], [10.441, 6.283, 8.259], [9.874, 2.068, 1.132], [3.24, 9.967, 5.635], [2.589, 9.552, 9.475]], "Si": [[7.956, 10.382, 6.453], [4.855, 1.386, 7.787], [4.702, 5.233, 0.593]]}}, "run_times": ["melt and quench on the learned potential PET-MAD-S 1.6 (with VASP's single points, to correct its pressure), 6 runs (99 to 102 atoms): 3,833 to 7,954 s each on 4 vCPUs (AMD EPYC, Intel Xeon).", "r²SCAN+rVV10 relaxation in VASP, 6 runs (99 to 102 atoms): 247 to 1,957 s each on 16 vCPUs (AMD EPYC, Intel Xeon).", "r²SCAN response to a field in VASP, 4 runs (99 to 102 atoms): 782 to 1,871 s each on 16 vCPUs (AMD EPYC, Intel Xeon).", "r²SCAN+rVV10 force constants in VASP, 4 runs (99 to 102 atoms): 548 to 864 s each on 16 vCPUs (AMD EPYC, Intel Xeon).", "r²SCAN+rVV10 elastic constants in VASP, 6 runs (99 to 102 atoms): 797 to 1,305 s each on 16 vCPUs (AMD EPYC, Intel Xeon).", "HSE06 levels in VASP, 4 runs (99 to 102 atoms): 162 to 339 s each on 16 vCPUs (AMD EPYC, Intel Xeon).", "r²SCAN optical spectrum in VASP, 4 runs (99 to 102 atoms): 658 to 881 s each on 16 vCPUs (AMD EPYC, Intel Xeon)."]}